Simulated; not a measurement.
{"formula": "Zr4CoRh3", "space_group": "Pm", "property": "electric field gradients and quadrupole couplings", "method": {"name": "r²SCAN", "program": "dft", "known_error": "In our tests on 74 crystals, none a known magnet or with a U, 83 quadrupole couplings lay typically 10% from the measured ones, but small ones can be far off, and in four salts with nearly degenerate d orbitals Fe's Mössbauer splittings were mostly 1.6 to 3 times too large."}, "notes": ["The gradients are for atoms at rest. Vzz is the tensor's principal value of largest size. A coupling is the size of eQVzz/h, for the isotope's tabulated quadrupole moment Q (Stone, IAEA, INDC(NDS)-0833, 2021). A site's number counts its element's sites in the structure's order.", "The gradients are those of the magnetic state, whose order, uneven filling of the orbitals or slight distortion can give a site a gradient or an asymmetry that the structure's symmetry forbids. Where it makes a site's atoms differ, the largest is given. An NQR line leaves out the hyperfine field of that order, which would split it.", "The remaining notes are on the crystal's structure and ground state.", "r²SCAN puts the magnetic metals Cr, Fe and Co too low in energy beside many of their compounds, so one that has been made can seem unstable, most of all where that element is among its competing phases.", "r²SCAN can give a metal moments that are too large, or that the real one lacks, and can choose the wrong order."], "caution": "Some of these results are doubtful; see the notes after them.", "values": {"sites": {"Zr1": {"Vzz_1e21_V_per_m2": 7.43, "asymmetry": 0.11, "isotope": "91Zr", "quadrupole_coupling_size_MHz": 31.6, "highest_NQR_line_MHz": 9.46}, "Zr2": {"Vzz_1e21_V_per_m2": 5.73, "asymmetry": 0.12, "isotope": "91Zr", "quadrupole_coupling_size_MHz": 24.4, "highest_NQR_line_MHz": 7.3}, "Zr3": {"Vzz_1e21_V_per_m2": 6.19, "asymmetry": 0.27, "isotope": "91Zr", "quadrupole_coupling_size_MHz": 26.3, "highest_NQR_line_MHz": 7.79}, "Zr4": {"Vzz_1e21_V_per_m2": 7.22, "asymmetry": 0.03, "isotope": "91Zr", "quadrupole_coupling_size_MHz": 30.7, "highest_NQR_line_MHz": 9.22}, "Co": {"Vzz_1e21_V_per_m2": 2.61, "asymmetry": 0.56, "Vzz_axis": "at 77° to its shortest bond (to Zr)", "isotope": "59Co", "quadrupole_coupling_size_MHz": 26.5, "highest_NQR_line_MHz": 5.5}, "Rh1": {"Vzz_1e21_V_per_m2": 4.18, "asymmetry": 0.92}, "Rh2": {"Vzz_1e21_V_per_m2": -4.53, "asymmetry": 0.93}, "Rh3": {"Vzz_1e21_V_per_m2": -6.5, "asymmetry": 0.24}}}, "structure": {"cell": {"a": 5.236, "b": 4.42, "c": 6.104, "beta": 90.94}, "sites": [["Zr", "1a", 0, 0, 0], ["Zr", "1a", 0.2324, 0, 0.5081], ["Zr", "1b", 0.5135, 0.5, 0.1462], ["Zr", "1b", 0.7228, 0.5, 0.6573], ["Co", "1a", 0.5367, 0, 0.8732], ["Rh", "1a", 0.7, 0, 0.3775], ["Rh", "1b", 0.0395, 0.5, 0.281], ["Rh", "1b", 0.2053, 0.5, 0.7839]], "relaxed_in": "r²SCAN", "starting_structure": "a calculated one from the Open Quantum Materials Database"}, "ground_state": {"method": "r²SCAN", "program": "dft", "energy_above_hull_meV_per_atom": 42, "magnetic_order": "antiferromagnetic"}, "notes_on_the_results": {"notes": ["By Löwdin's projections, Co's d orbitals hold 7.91 electrons, and dxy + dx²−y² − (dxz + dyz)/2 − dz² is +0.03, with z along the axis of Vzz. These counts move charge from anions to cations, so they compare only between sites with like neighbours, and to about 0.03 electron. A positive imbalance makes Vzz more positive, but uneven p orbitals, which aren't counted, often outweigh it.", "At Zr1, Zr2, Zr3, Zr4, Rh1, Rh2 and Rh3, a coarser mesh of k-points may change the gradient by up to a quarter, or by 0.04 × 10²¹ V/m² where it is small.", "Where the asymmetry is near 1, Vzz's sign and axis say little."]}, "run_times": {"this_property": ["r²SCAN single point with electric field gradients, 6 runs (16 atoms, spin-polarised): from 1.7 min (320 k-points) to 3.9 min (648 k-points) on 16 vCPUs (AMD EPYC), summing to 17 min.", "r²SCAN single point, 2 runs (16 atoms, 320 k-points, spin-polarised): 2.1 to 2.3 min each on 16 vCPUs (AMD EPYC).", "Together these used 5.7 vCPU-hours."]}}